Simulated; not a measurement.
{"formula": "PbFeZr(PO4)3", "space_group": "R3c", "property": "altermagnetism and spin splitting", "method": {"name": "r²SCAN+U (U = 2.5 eV on Fe)", "program": "dft", "known_error": "Its classing of a given order agreed with a second analysis for all 137 antiferromagnets in our tests, and r²SCAN overstated the largest splitting by 40% in the one metal that we set against photoemission (Yang et al., arXiv:2405.12575)."}, "notes": ["In the calculated order, spins are opposed in all of the Fe–Fe pairs at 6.35 Å and in none at 8.69 Å. The real crystal's pattern can be another.", "The remaining notes are on the crystal's structure and ground state.", "In our tests on oxides, the gap in r²SCAN with a U missed measured ones by 0.5 eV on average, and was about as often too wide as too narrow.", "r²SCAN+U can choose the wrong magnetic order, or give one to a crystal that really has none."], "values": {"is_altermagnet": true, "largest_spin_moment_within_a_sphere_μB": 4.03, "wave_type": "g", "mean_splitting_in_the_top_1_eV_of_filled_states_eV": 0.009, "mean_splitting_in_the_bottom_1_eV_of_empty_states_eV": 0.0, "largest_splitting_in_those_filled_states_eV": 0.051, "is_clearly_below_other_sorts_of_order": true, "best_other_order_less_best_altermagnet_meV_per_magnetic_atom": 6.1}, "structure": {"cell": {"a": 8.69, "c": 23.378}, "sites": [["Pb", "6a", 0, 0, 0.0013], ["Fe", "6a", 0, 0, 0.1418], ["Zr", "6a", 0, 0, 0.3405], ["P", "18b", 0.0119, 0.2934, 0.236], ["O", "18b", 0.0168, 0.1994, 0.8938], ["O", "18b", 0.0464, 0.2127, 0.183], ["O", "18b", 0.1516, 0.4625, 0.9566], ["O", "18b", 0.1779, 0.478, 0.2451]], "relaxed_in": "r²SCAN+U (U = 2.5 eV on Fe)", "starting_structure": "a calculated one from the Materials Project"}, "ground_state": {"method": "r²SCAN+U", "program": "dft", "energy_above_hull_meV_per_atom": 0, "magnetic_order": "antiferromagnetic"}, "notes_on_the_results": {"notes": ["It is an altermagnet, of g-wave type. No translation or inversion takes one spin's atoms to the other's, but a glide reflection does. So the two spins' bands are split, with a sign that changes across four surfaces through Γ. Of the orders that were searched, the best that isn't an altermagnet lies 6.1 meV per Fe higher. That compares the best order of each sort on the structure and k-points of the search's rougher runs, and so leaves out what each gains by relaxing. An order that alternates from cell to cell is no altermagnet. For each of the 3 distinct ways to double the cell, the one that is most like this order was also run, with no atom moved from this order's own relaxed structure. The lowest of those, which alternates across the (012) planes, lies 6.1 meV per Fe higher. The energy that is given for the best other order counts the lowest of the doubled cells too.", "The splittings leave out spin–orbit coupling, and are between each band and the same band of the other spin at its k-point. A mean splitting is over a mesh of 251 k-points that is skewed to keep off the planes where symmetry allows no splitting. The largest splitting found in the top 1 eV of the filled states is 0.051 eV, between −0.69 and −0.64 eV from the valence top, at a point near k = (0.32, 0.16, 0.56). Bands are paired in order of energy, which understates a splitting where they cross. Here k is in the reciprocal axes of the conventional cell."]}, "run_times": {"this_property": ["r²SCAN+U single point with band energies (36 atoms, 108 k-points, bands at 125 k-points, spin-polarised): 4.0 min on 16 vCPUs (Intel Xeon).", "r²SCAN+U single point, 4 runs (spin-polarised): from 33 s (36 atoms, 4×4×4 k-mesh) to 2.7 min (72 atoms, 32 k-points) on 16 vCPUs (Intel Xeon), summing to 6.0 min.", "Together these used 2.7 vCPU-hours."]}}